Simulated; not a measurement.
{"formula": "Y4RuSe3", "space_group": "Cmmm", "property": "relaxed structure and formation energy", "method": {"name": "r²SCAN", "program": "dft", "known_error": "On compounds other than oxides and halides in our tests, it missed measured formation enthalpies by 0.06 eV per atom and volumes by 1.6% on average. Its competing phases and elements may have used any of our builds. Put on one zero, their energies agreed within 0.13 meV per atom in nine of ten, but about one magnetic run in fifty ended in another state."}, "notes": ["A learned potential took the relaxation's first steps, and DFT finished it. No distortion of lower symmetry was looked for, except any that an order of spins or orbitals brings, so the crystal may be unstable against one.", "The hull is built from a list of measured and predicted phases of these elements, in the same method. Most of those were relaxed by a learned potential and then loosely by DFT, which in a few left the potential's cell as it was.", "In our tests the cohesive energies of 22 transition metals missed by 0.4 eV per atom on average, and a compound carries its elements' errors in proportion.", "The states at the Fermi level are averaged over about 0.1 eV.", "A label such as Y1 counts that element's sites, in the structure's order.", "The formation energy is relative to hcp Y (ferromagnetic in r²SCAN, unlike the real metal; the moments lower that metal by about 40 meV per Y atom), hcp Ru and trigonal Se.", "Our list of phases has no other structure of this formula, so none was compared."], "structure": {"cell": {"a": 8.507, "b": 11.568, "c": 3.975}, "sites": [["Y", "4g", 0.2604, 0, 0], ["Y", "4j", 0, 0.2765, 0.5], ["Ru", "2c", 0.5, 0, 0.5], ["Se", "2d", 0, 0, 0.5], ["Se", "4e", 0.25, 0.25, 0]], "relaxed_in": "r²SCAN", "before_relaxation": {"source": "a calculated one from the Alexandria database", "space_group": "Cmmm", "cell": {"a": 8.492, "b": 11.626, "c": 4}, "sites": [["Y", "4g", 0.2654, 0, 0], ["Y", "4j", 0, 0.2708, 0.5], ["Ru", "2c", 0.5, 0, 0.5], ["Se", "2d", 0, 0, 0.5], ["Se", "4e", 0.25, 0.25, 0]]}}, "values": {"formation_energy_eV_per_atom": -1.584, "energy_above_hull_meV_per_atom": 43, "cohesive_energy_eV_per_atom": 5.38, "band_gap_eV": 0.0, "states_at_fermi_level_per_eV_per_atom": 0.53, "unenhanced_sommerfeld_coefficient_mJ_per_K2_per_mol_of_atoms": 1.25, "density_g_per_cm3": 5.89, "volume_Å3_per_atom": 24.45, "magnetic_order": "none", "dimensions_of_bonding": 3, "is_polar": false, "nearest_neighbours_Å": {"Y–Ru": 2.59, "Y–Se": 2.89}, "neighbours": {"Y1": "2 Ru at 2.85 Å and 4 Se (2 at 2.89 and 2 at 2.98 Å)", "Y2": "1 Ru at 2.59 Å and 5 Se (4 at 2.93 and 1 at 3.20 Å)", "Ru": "6 Y (2 at 2.59 and 4 at 2.85 Å) [octahedron, uneven bonds]", "Se1": "6 Y (4 at 2.98 and 2 at 3.20 Å)", "Se2": "6 Y (2 at 2.89 and 4 at 2.93 Å)"}, "shortest_distances_of_other_pairs_Å": {"Y–Y": 3.85, "Ru–Ru": 3.97}, "lowest_mixture_of_other_formulas": [{"formula": "Y6RuSe5", "space_group": "C2/m", "share_of_atoms": 0.9, "formation_energy_eV_per_atom": -1.771, "structure_is_from": "Alexandria"}, {"formula": "Y3Ru2", "space_group": "I4/mmm", "share_of_atoms": 0.062, "formation_energy_eV_per_atom": -0.331, "structure_is_by_analogy": true}, {"formula": "YRu2", "space_group": "P6_3/mmc", "share_of_atoms": 0.037, "formation_energy_eV_per_atom": -0.314, "structure_is_from": "the Materials Project"}], "energy_above_that_mixture_meV_per_atom": 43}, "notes_on_the_results": {"notes": ["Through its 4 Se, Y1 shares edges with 5 Y, and corners with 10 Y (Y–Se–Y 83 to 180°). Through its 5 Se, Y2 shares edges with 8 Y, and corners with 9 Y (Y–Se–Y 83 to 180°). That count leaves out Ru.", "No lower state came from starting with parallel or opposed spins."]}, "run_times": {"relaxation_and_ground_state": ["The learned potential PET-MAD, first guess at the structure, which DFT may not use (8 atoms): 12 s on 4 vCPUs (AMD EPYC).", "r²SCAN single point, 9 runs (8 atoms): from 10 s (168 k-points, light settings) to 30 s (168 k-points, spin-polarised, light settings) on 4 vCPUs (AMD EPYC), summing to 2.7 min.", "r²SCAN single point, 3 runs (16 atoms, spin-polarised, light settings): from 14 s to 32 s (both of those: 84 k-points) on 16 vCPUs (AMD EPYC), summing to 73 s.", "r²SCAN relaxation (8 atoms, 224 k-points, 5 steps): 10 s on 16 vCPUs (AMD EPYC).", "r²SCAN single point with band energies (8 atoms, 240 k-points, bands at 208 k-points): 13 s on 16 vCPUs (AMD EPYC).", "Together these used 37 vCPU-minutes."]}}